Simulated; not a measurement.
{"formula": "KNaEuNbO5", "space_group": "P4/nmm", "property": "electronic permittivity and Born charges", "method": {"name": "HSE06 perturbation theory, with the ions held, on the structure from r²SCAN, in its magnetic order", "program": "dft", "known_error": "In our tests of HSE06 on 15 magnetic insulators, beside four in which it gave no value or didn't finish, the electronic permittivity was typically 6% from the measured one, and no crystal's mean error was much over 10%, except in two compounds of Eu, whose values were 20 and 51% too high."}, "notes": ["The indices and the reflectance, at normal incidence, hold well below the gap and above the vibrations, and the polarisability is by Clausius and Mossotti's relation. A single permittivity is a mean over directions, and the single index and the reflectance follow from the mean electronic permittivity. The principal indices are listed lowest first, and the birefringence is their spread.", "Tensors have x along a and y in the plane of a and b, and a Born tensor is that of the atom at its site's listed position, with a row for each direction of the field. An element's sites are numbered in the structure's order.", "The structure's stability wasn't tested in HSE06.", "The remaining notes are on the crystal's structure and ground state.", "r²SCAN puts Eu's filled 4f levels too high, which narrows the gap of a compound of divalent Eu or closes it, and its volume can be 5% too small. It also binds trivalent Eu too weakly, by about 0.6 eV for each Eu atom beyond its usual error, in our test against measurement.", "Beside the open 4f shell of trivalent Ce, Eu or Yb, the gap in r²SCAN usually opens at the 4f levels, and was 4 to 8 times too narrow in our tests on five oxides.", "r²SCAN can choose the wrong magnetic order, or give one to a crystal that really has none."], "caution": "Some of these results are doubtful; see the notes after them.", "values": {"electronic_permittivity": 3.32, "refractive_index": 1.82, "principal_refractive_indices": [1.778, 1.842, 1.842], "birefringence": 0.064, "reflectance_below_the_gap": 0.085, "electronic_polarisability_Å3_per_formula_unit": 13.8, "electronic_permittivity_tensor": [[3.39, 0, 0], [0, 3.39, 0], [0, 0, 3.16]], "born_charges_e": [{"site": "K", "mean": 1.23, "tensor": [[1.18, 0, 0], [0, 1.18, 0], [0, 0, 1.32]]}, {"site": "Na", "mean": 1.2, "tensor": [[1.2, 0, 0], [0, 1.2, 0], [0, 0, 1.19]]}, {"site": "Eu", "mean": 3.65, "tensor": [[3.88, 0, 0], [0, 3.88, 0], [0, 0, 3.2]]}, {"site": "Nb", "mean": 4.53, "tensor": [[4.97, 0, 0], [0, 4.97, 0], [0, 0, 3.64]]}, {"site": "O1", "mean": -1.88, "tensor": [[-1.15, 0, 0], [0, -1.15, 0], [0, 0, -3.32]]}, {"site": "O2", "mean": -2.18, "tensor": [[-2.52, -0.3, -0.66], [-0.3, -2.52, -0.66], [-0.34, -0.34, -1.51]]}]}, "structure": {"origin_choice": 2, "cell": {"a": 5.676, "c": 8.217}, "sites": [["K", "2a", 0.75, 0.25, 0], ["Na", "2c", 0.25, 0.25, 0.2422], ["Eu", "2b", 0.75, 0.25, 0.5], ["Nb", "2c", 0.25, 0.25, 0.741], ["O", "2c", 0.25, 0.25, 0.9652], ["O", "8j", 0.0184, 0.0184, 0.6691]], "relaxed_in": "r²SCAN", "starting_structure": "a calculated one from the Materials Project"}, "ground_state": {"method": "r²SCAN", "program": "dft", "energy_above_hull_meV_per_atom": 0, "magnetic_order": "antiferromagnetic"}, "notes_on_the_results": {"notes": ["Where the gap without exact exchange is narrow or closed, as it is here, HSE06's electronic permittivity can be far off.", "The remaining notes are on the crystal's structure and ground state.", "Its Eu has a moment of about 6 μB, which marks it as trivalent, or nearly so. The real trivalent ion has no moment in its ground state, since its orbital moment, which is left out here, cancels its spin. r²SCAN also puts its one empty majority-spin 4f level at or just above the Fermi level, which closes any real gap or makes it far too narrow."]}, "run_times": {"this_property": ["HSE06 single point (18 atoms, 36 k-points, spin-polarised): 45 s on 16 vCPUs (AMD EPYC).", "HSE06 DFPT permittivity and Born charges with their ground state (18 atoms, 36 k-points, further k-points of its own for the field's response, spin-polarised): 3.0 min on 32 vCPUs (AMD EPYC).", "Together these used 1.8 vCPU-hours."]}}